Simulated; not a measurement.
{"formula": "RbAcHgO3", "space_group": "P2_1/m", "property": "relaxed structure and formation energy", "method": {"name": "r²SCAN", "program": "our DFT code", "known_error": "On oxides and halides in our tests, it missed measured formation enthalpies by 0.07 eV per atom and volumes by 1% on average."}, "notes": ["A learned potential took the relaxation's first steps, and DFT finished it. No distortion of lower symmetry was looked for, except any that an order of spins or orbitals brings, so the crystal may be unstable against one.", "The values with spin–orbit coupling rest on a further run, with no atom moved. All the others leave it out.", "The hull is built from a list of measured and predicted phases of these elements, in the same method. Most of those were relaxed by a learned potential and then loosely by DFT, which in a few left the potential's cell as it was.", "A label such as O1 counts that element's sites, in the structure's order.", "The formation energy is relative to bcc Rb, solid Hg, fcc Ac and O₂ molecules.", "Our list of phases has no other structure of this formula, so none was compared.", "Actinium has no stable isotope, so this crystal is radioactive.", "The gap in r²SCAN is typically 20 to 30% too narrow, by our tests.", "With spin–orbit coupling a gap in r²SCAN is usually too narrow, so it needn't be nearer the real one than the gap without."], "values": {"formation_energy_eV_per_atom": -2.051, "energy_above_hull_meV_per_atom": 52, "cohesive_energy_eV_per_atom": 4.26, "band_gap_eV": 2.8, "gap_is_direct": false, "least_direct_gap_eV": 2.99, "density_g_per_cm3": 6.75, "volume_Å3_per_atom": 23.0, "magnetic_order": "none", "formation_energy_with_spin_orbit_eV_per_atom": -2.06, "band_gap_with_spin_orbit_eV": 2.7, "least_direct_gap_with_spin_orbit_eV": 2.84, "dimensions_of_bonding": 3, "is_polar": false, "nearest_neighbours_Å": {"Hg–O": 1.95, "Ac–O": 2.5, "Rb–O": 2.77}, "neighbours": {"Rb": "6 O (3 at 2.77 to 2.84 and 3 at 3.22 to 3.29 Å)", "Hg": "2 O at 1.95 and 1.97 Å (179° apart)", "Ac": "6 O (3 at 2.50, 1 at 2.51 and 2 at 2.59 Å) [AcO₆ octahedron, angles 78 to 104°]", "O1": "1 Hg at 1.95 Å, 1 Ac at 2.51 Å and 2 Rb at 2.77 Å", "O2": "1 Hg at 1.97 Å, 2 Ac at 2.59 Å and 1 Rb at 2.84 Å", "O3": "3 Ac at 2.50 Å and 3 Rb (2 at 3.22 and 1 at 3.29 Å)"}, "shortest_distances_of_other_pairs_Å": {"Hg–Hg": 3.82, "Ac–Ac": 3.87, "Rb–Rb": 3.9, "Hg–Ac": 3.91}, "lowest_mixture_of_other_formulas": [{"formula": "Ac2HgO4", "space_group": "C2/m", "share_of_atoms": 0.583, "formation_energy_eV_per_atom": -2.781, "structure_is_by_analogy": true}, {"formula": "Rb2HgO2", "space_group": "I4/mmm", "share_of_atoms": 0.417, "formation_energy_eV_per_atom": -1.155, "structure_is_from": "the Materials Project"}], "energy_above_that_mixture_meV_per_atom": 52}, "structure": {"cell": {"a": 7.27, "b": 3.95, "c": 9.882, "beta": 103.44}, "sites": [["Rb", "2e", 0.027, 0.25, 0.3354], ["Hg", "2e", 0.2743, 0.25, 0.9972], ["Ac", "2e", 0.4754, 0.25, 0.6631], ["O", "2e", 0.2189, 0.25, 0.7941], ["O", "2e", 0.334, 0.25, 0.2026], ["O", "2e", 0.6633, 0.25, 0.4804]], "relaxed_in": "r²SCAN", "before_relaxation": {"source": "a calculated one from the Alexandria database", "space_group": "P2_1/m", "cell": {"a": 7.451, "b": 3.977, "c": 9.949, "beta": 103.43}, "sites": [["Rb", "2e", 0.0306, 0.25, 0.3289], ["Hg", "2e", 0.2786, 0.25, 0.9969], ["Ac", "2e", 0.4712, 0.25, 0.6605], ["O", "2e", 0.2193, 0.25, 0.7912], ["O", "2e", 0.3415, 0.25, 0.2047], ["O", "2e", 0.6597, 0.25, 0.4825]]}}, "repeats": [{"of": "relaxation and ground state", "report": ["VASP relaxed RbAcHgO₃ again in r²SCAN, from our DFT code's structure but with its own starting spins, with VASP's own PAW files and energies of the elements. Our DFT code's values are in brackets.", "It has space group P2_1/m, with a = 7.276 Å (7.270 Å), b = 3.950 Å (3.950 Å), c = 9.883 Å (9.882 Å), β = 103.46° (103.44°), and no atom shifted by more than 0.006 Å within the cell.", "Formation energy: −2.058 eV per atom (−2.051).", "Volume: 23.02 Å³ per atom (23.00).", "Gap: 2.80 eV (2.80)."], "run_times": {"this_calculation": ["The learned potential PET-OMat, finite-difference Hessian to precondition DFT's relaxation (12 atoms): 9 s on 4 vCPUs (Intel Xeon)."]}}], "notes_on_the_results": {"notes": ["Through its 6 O, Ac shares edges with 4 Ac. That count leaves out Rb and Hg.", "No moments survive from a start with parallel spins.", "The band gap is indirect, from the zone-boundary point k = (0, 0.5, 0.5) to Γ. The least direct gap lies at Γ. Here k is in the reciprocal axes of the conventional cell."]}, "run_times": {"relaxation_and_ground_state": ["The learned potential PET-MAD, first guess at the structure, which DFT may not use (12 atoms): 14 s on 4 vCPUs (Intel Xeon).", "Our DFT code, r²SCAN single point, 3 runs (12 atoms): from 17 s (24 k-points) to 61 s (36 k-points, spin-polarised) on 4 vCPUs (Intel Xeon), summing to 2.0 min.", "Our DFT code, r²SCAN relaxation (12 atoms, 36 k-points, 10 steps): 2.7 min on 4 vCPUs (Intel Xeon).", "Our DFT code, r²SCAN single point with band energies (12 atoms, 36 k-points, bands at 93 k-points): 22 s on 16 vCPUs (Intel Xeon).", "Our DFT code, r²SCAN single point with band energies, 2 runs (12 atoms, 36 k-points): 18 s (bands at 21 k-points) and 20 s (bands at 8 k-points) on 4 vCPUs (Intel Xeon).", "Our DFT code, r²SCAN+SOC single point with band energies, 2 runs (12 atoms, 24 k-points): 18 s (bands at 12 k-points) and 8.0 min (with a search for the band edges over many further k-points) on 16 vCPUs.", "Together these used 2.7 vCPU-hours."]}}